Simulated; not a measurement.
{"title": "Diffusion of Ca through ε-TaN, by Ta vacancies", "series": ["Ca in conducting nitrides, on a metal's site", "Guests in ε-TaN, on the Ta site"], "method": "Plane-wave PAW DFT in our DFT code, in a neutral periodic cell of the ideal crystal, of fixed size, at 0 K, with no zero-point energy or spin–orbit coupling. The learned potential PET-OMat-S 1.0 proposed starting structures, and gives none of the values. r²SCAN relaxed them with quicker settings: a 2×2×2 k-mesh, a smearing of 0.2 eV, coarser grids, larger cores for a host's late metals, and plane waves that fade out around 390 eV. r²SCAN's energies are single points at those structures, on a 5×4×4 mesh (interpolated from a coarser one) with that cutoff at 510 eV and a search for lower electronic and magnetic states, and are extrapolated from a smearing of 0.1 eV to none. PBEsol, RPBE and optB86b-vdW gave single points on the coarse mesh, with spin only where r²SCAN has moments and with those structures stretched to each one's own lattice, and take r²SCAN's correction for the mesh. Tantalum has 13 valence electrons.", "search": "The potential found 26 forms and tried 100 paths between them. r²SCAN then made 16 relaxations, screened the saddles that could matter by single points, and made 8 climbing-image elastic bands, from bent starts. No saddle's vibrations were calculated. The search allows one vacancy, within 6.1 Å of the guest, and at most one host atom on a wrong site, so it leaves out clusters of vacancies. This is diffusion through the perfect lattice, while in a real film grain boundaries are often much faster.", "definitions": "The migration barrier is the highest saddle of the lowest path found on which the guest can travel without end, over the defect's lowest form. The pair has to travel as a whole, so the vacancy must also get round the guest, or leave it and come back. A binding energy is positive where the two attract. The activation energies are the highest saddle over the lone guest on its site, with and without the cost of making the vacancy, and hold at low temperature while few guests are paired. But where a vacancy costs less than the binding energy, most guests on these sites are paired in equilibrium, so the one with equilibrium vacancies counts from the pair, and equals the migration barrier. Clusters aren't allowed for. A guest that prefers another sort of site has to pay that difference too. A removed host atom goes to a reservoir at either of two limits. Each is where the host meets that pure element (body-centred cubic Ta; N₂ gas) or, if that comes first, where the other element's vacancies cost nothing. Each method has its own limits, which are named as in r²SCAN. These are outer bounds, which ignore antisites, the host's other compounds and any that the guest would form. A relaxation volume is by how much the defect would swell the crystal at a fixed shape (which the bulk modulus also assumes), and directions are on the conventional cell's three axes.", "known_errors": "Against measurements, the main method's activation energies with equilibrium vacancies, taken at a pure element's chemical potential or midway between the two and not at these records' narrower limits, were 51% off on average (2.25 eV, and at worst 101% too high, for Mo in MoSi₂) for 10 cases in TiC, ZrC, NbC, NiAl, MoSi₂, TiSi₂, CoSi₂ and TiN, and 9 were too high. That misses our mark for the values. The other functionals erred alike. The cell's size and the search's limits explain a part. The rest, which wasn't tested, is probably that real samples are off stoichiometry, and diffuse by clusters of defects or along boundaries. So diffusion in a real film may be many decades faster. The barrier wasn't checked apart from the other terms. In tests, a final mesh 1.6 times as dense moved 9 barriers by 0.01 eV on average (0.4% of their size, and 0.03 eV at most), and 21 vacancies' formation energies by 0.03 eV on average (1.4% of their size, and 0.13 eV at most). Cells of twice the size moved 14 barriers by 0.09 eV on average (3.0% of their size, and 0.39 eV at most), and 12 vacancies' formation energies by 0.07 eV on average (2.3% of their size, and 0.29 eV at most). VASP in our DFT code's place moved 7 barriers by 0.01 eV on average (0.3% of their size, and 0.02 eV at most), and 4 vacancies' formation energies by 0.01 eV on average (0.3% of their size, and 0.02 eV at most). The search can miss a lower path or form. Of 53 routes that a test searched again, twice as hard and with other potentials, 4 ended with a saddle or a resting form over 0.1 eV lower, and 2 with one that much higher, by up to 23% of the barrier. Binding energies are less sure in proportion. The denser mesh moved 7 of them by 0.03 eV on average (9% of their size, and 0.06 eV at most), and the larger cells moved 10 by 0.04 eV (10%, and 0.14 eV at most).", "host": {"name": "ε-TaN", "structure": "the hexagonal ε phase", "space_group": "P-62m (189)", "r²SCAN lattice constants, Å": [5.201, 5.201, 2.909], "r²SCAN bulk modulus, GPa": 324, "supercell": "270 sites, at least 14.55 Å from their images", "formation energy, eV per atom": {"r²SCAN": -1.35, "PBEsol": -1.34, "RPBE": -0.98, "optB86b-vdW": -1.34}, "r²SCAN mean Bader charges, e": {"Ta": 1.72, "N": -1.72}, "r²SCAN chemical potentials, in eV from the pure elements'": {"Ta-rich": {"Ta": 0.0, "N": -2.7}, "N-rich": {"Ta": -2.7, "N": 0.0}}}, "values": {"migration barrier, eV": {"r²SCAN": 3.73, "PBEsol": 3.86, "RPBE": 3.53, "optB86b-vdW": 3.73}, "vacancy's formation energy, eV": {"against pure Ta": {"r²SCAN": 2.78, "PBEsol": 2.95, "RPBE": 2.15, "optB86b-vdW": 2.82}, "Ta-rich": {"r²SCAN": 2.78, "PBEsol": 2.95, "RPBE": 2.15, "optB86b-vdW": 2.82}, "N-rich": {"r²SCAN": 0.08, "PBEsol": 0.26, "RPBE": 0.19, "optB86b-vdW": 0.14}}, "activation energy with equilibrium vacancies, eV": {"Ta-rich": {"r²SCAN": 7.02, "PBEsol": 7.26, "RPBE": 6.1, "optB86b-vdW": 7.0}, "N-rich": {"r²SCAN": 4.32, "PBEsol": 4.57, "RPBE": 4.13, "optB86b-vdW": 4.32}}, "binding energy of the lowest pair, eV": {"r²SCAN": -0.5, "PBEsol": -0.45, "RPBE": -0.42, "optB86b-vdW": -0.45}, "activation energy at a fixed concentration of vacancies, eV": {"r²SCAN": 4.23, "PBEsol": 4.31, "RPBE": 3.95, "optB86b-vdW": 4.18}, "the path's highest hop that moves the guest": {"in which": "the guest moves 2.62 Å", "its top over the lowest pair, eV": {"r²SCAN": 1.54, "PBEsol": 1.6, "RPBE": 1.4, "optB86b-vdW": 1.57}}, "directions": "That barrier is for travel within the (0 0 1) plane or any equivalent. A vacancy that goes further than 6.1 Å from the guest wasn't tried, and might open more directions at that barrier.", "migration barrier in all three dimensions (an upper bound), eV": {"r²SCAN": 4.14, "PBEsol": 4.21, "RPBE": 3.89, "optB86b-vdW": 4.08}, "agreement": "r²SCAN, PBEsol, RPBE and optB86b-vdW put the migration barrier from 3.53 to 3.86 eV, a spread of 9% of r²SCAN's value."}, "rates": {"about": "Each is log₁₀ of a rate in s⁻¹, as ν exp(−E/kT) with that functional's energy. ν is 3.4 THz, the frequency in a sine-shaped well of the limiting hop's r²SCAN height, length and mass. That leaves out the entropy and the number of equivalent hops, which can add two or more decades, and an error of 0.1 eV is 0.75 decades at 400 °C.", "one pair's passages over the highest saddle": {"100 °C": {"r²SCAN": -37.9, "PBEsol": -39.5, "RPBE": -35.1, "optB86b-vdW": -37.9}, "400 °C": {"r²SCAN": -15.4, "PBEsol": -16.3, "RPBE": -13.9, "optB86b-vdW": -15.4}, "800 °C": {"r²SCAN": -5.0, "PBEsol": -5.6, "RPBE": -4.0, "optB86b-vdW": -5.0}}}, "the lowest form, in r²SCAN": {"form": "The guest is on a site of Ta, 0.01 Å from its centre. Empty site: Ta (5.9 Å from the guest).", "guest's nearest atoms' distances, Å": {"N": [2.27, 2.27, 2.27, 2.27, 2.28, 2.29], "Ta": [2.9, 2.91]}, "guest's Bader charge, e": 1.29, "guest's Bader volume, Å³": 9.5, "guest's moment, μB": 0.0, "relaxation volume, Å³": 1.6, "atoms around the guest (x y z from it, Å)": "N 1.65 0.28 -1.53; N -1.07 1.27 1.55; N -0.57 -1.58 -1.53; N 1.65 0.28 1.54; N -0.57 -1.58 1.54; N -1.08 1.30 -1.55; Ta 0.00 0.00 -2.90; Ta 0.00 -0.01 2.91; Ta 2.61 1.49 0.00; Ta -2.60 1.49 0.00; Ta -0.01 -3.01 0.00; Ta -0.01 2.99 1.47; Ta -2.59 -1.52 -1.46; Ta 2.61 -1.50 -1.45; Ta -2.59 -1.52 1.47; Ta 2.60 -1.50 1.47; Ta -0.02 3.02 -1.45"}, "the highest saddle, in r²SCAN": {"on a hop in which": "an atom of Ta moves 2.84 Å", "that atom's nearest atoms' distances, Å": {"N": [1.92, 1.92, 2.44, 2.44]}, "guest's nearest atoms' distances, Å": {"N": [2.23, 2.23, 2.3, 2.3, 2.34, 2.34]}, "guest's Bader charge, e": 1.34, "guest's Bader volume, Å³": 10.0, "guest's moment, μB": 0.0, "relaxation volume, Å³": 6.3, "atoms around the guest (x y z from it, Å)": "N -0.62 -1.34 -1.67; N -0.62 -1.34 1.67; N 1.66 0.44 -1.53; N 1.66 0.44 1.53; N -1.05 1.44 1.52; N -1.05 1.44 -1.52; Ta 0.00 0.18 -2.92; Ta 0.00 0.18 2.92; Ta -2.57 1.67 0.00; Ta 2.61 1.64 0.00; Ta -2.57 -1.34 -1.48; Ta -2.57 -1.34 1.48; Ta 2.66 -1.30 -1.48; Ta 2.66 -1.30 1.48; Ta 0.00 3.16 -1.46; Ta 0.00 3.16 1.46"}, "path": {"about": "Energies here are r²SCAN's with the quicker settings, over form A, which is the lowest with the final ones. These hops can be repeated without end, and each round advances the guest by 2.6 Å along [0 1 0] on average.", "forms": {"A": {"energy, eV": 0.0, "form": "The guest is on a site of Ta, 0.01 Å from its centre. Empty site: Ta (5.9 Å from the guest)."}, "B": {"energy, eV": 0.01, "form": "The guest is on a site of Ta, 0.01 Å from its centre. Empty site: Ta (6.0 Å from the guest)."}, "C": {"energy, eV": 0.15, "form": "The guest is on a site of Ta, 0.0 Å from its centre. Empty site: Ta (5.2 Å from the guest)."}, "D": {"energy, eV": 0.31, "form": "The guest is on a site of Ta, 0.19 Å from its centre. Empty site: Ta (2.8 Å from the guest)."}, "E": {"energy, eV": 0.12, "form": "The guest is on a site of Ta, 0.02 Å from its centre. Empty site: Ta (5.2 Å from the guest)."}}, "hops": [{"from": "B", "to": "C", "in which": "an atom of Ta moves 2.86 Å", "top, eV": 3.56}, {"from": "C", "to": "D", "in which": "an atom of Ta moves 2.84 Å", "top, eV": 3.72}, {"from": "D", "to": "D", "in which": "the guest moves 2.62 Å", "top, eV": 1.55}, {"from": "D", "to": "E", "in which": "an atom of Ta moves 2.85 Å", "top, eV": 3.54}, {"from": "E", "to": "B", "in which": "an atom of Ta moves 2.83 Å", "top, eV": 3.54}]}, "run_times": ["r²SCAN relaxation of the perfect supercell, in our DFT code (270 atoms): 568 s on 16 vCPUs (AMD EPYC).", "r²SCAN single points at the full cutoff, on the fine mesh with a search for lower electronic states, and on the coarse mesh, in our DFT code, 2 runs (269 to 270 atoms): 63 to 91 s each on one H200.", "single points in PBEsol, RPBE, optB86b-vdW, in our DFT code, 2 runs (269 to 270 atoms): 1,193 to 1,600 s each on 8 vCPUs (AMD EPYC, Intel Xeon).", "relaxations of a reference crystal or molecule in each functional, in our DFT code, 8 runs (1 to 6 atoms): 5 to 84 s each on 8 vCPUs (AMD EPYC, Intel Xeon).", "a search for forms and paths with the learned potential PET-OMat-S 1.0, which only proposes structures (269 atoms): 2,122 s on 8 vCPUs (Intel Xeon).", "a stretch of the search for the lowest path, which is many r²SCAN relaxations and elastic bands, in our DFT code (269 atoms): 826 s on one H100.", "r²SCAN single points at the full cutoff, on the fine mesh with a search for lower electronic states, and on the coarse mesh, in our DFT code, 9 runs (269 to 270 atoms): 77 to 183 s each on one H100.", "single points in PBEsol, RPBE, optB86b-vdW, in our DFT code, 2 runs (269 to 270 atoms): 21 to 187 s each on one H100.", "a search for single sites' forms with the learned potential PET-OMat-S 1.0, which only proposes structures, 2 runs (269 to 270 atoms): 309 to 2,452 s each on 4 vCPUs (AMD EPYC, Intel Xeon).", "r²SCAN relaxations of one site, in our DFT code, 2 runs (269 to 270 atoms): 1,521 to 1,953 s each on 8 vCPUs (AMD EPYC, AMD EPYC 9755)."]}